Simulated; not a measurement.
{"reaction": "[Hf(OH)₄(H₂O)₂] + C₇H₆O₃ ⇌ [Hf(C₇H₄O₃)(OH)₂(H₂O)₃] + H₂O", "what": "Exchange of hydroxide, oxide or water for C₇H₆O₃, to give Hf(IV) with 1 × salicylate, at a net charge of 0", "ligand": {"name": "salicylate", "as_a_neutral_molecule": "C₇H₆O₃", "SMILES_without_its_movable_protons,_and_with_its_donors_numbered": "[O-:1]c1ccccc1C([O-:2])=[O:3]"}, "about": "An equilibrium in water at 25 °C and infinite dilution, of the sort that decides what wet etches, cleans and polishes dissolve and keep in solution. A complex here has one central atom, and is given in its lowest form found, with whatever number of bound waters that has. Ions and ligands are crossed to fill series, so many of these species would really precipitate, polymerise or react further, or form too slowly to be seen, and none of that is considered.", "series": ["Exchange of hydroxide, oxide or water for C₇H₆O₃, to give M(IV) with 1 × salicylate, at a net charge of 0", "Exchange of hydroxide, oxide or water for L, with a charge of 0, to give Hf(IV) with 1 × L, at a net charge of 0", "Exchange of hydroxide, oxide or water for C₇H₆O₃, to give Hf(IV) with n × salicylate, at a net charge of 0", "Exchange of hydroxide, oxide or water for C₇H₆O₃, to give Hf(IV) with 1 × salicylate, at a net charge of q"], "method": {"solvent": "There are two models of the water, both inside a continuum. The fuller one gives each solute 12 explicit outer waters, beyond any that are bound to its centre. The other has no outer waters. The continuum has no hydrogen bonds, and hydrates small or highly charged ions too weakly, so without outer waters a reaction that neutralises charge is often too favourable by many powers of ten.", "structures": "The learned potential OrbMol-v2, with a cheap continuum and corrections from DFT, searched the number of bound waters, the donors, the protons' places, the shape and the conformation. The lowest forms were then relaxed in B3LYP-D4 by PySCF, in C-PCM water with SMD's radii, with def2-SVP on H to F, def2-TZVP on heavier atoms (less the main groups' f functions), and diffuse functions on N, chalcogens and halogens. They were ranked by their free energy in ωB97M-V, the main method, less 8 kJ/mol for each bound water, which is our estimate of its gain from outer waters. The lowest was given outer waters, as were any close second and any likely form with one or two more bound waters, which may last only among outer ones. The lowest of those was then taken, by that method and the potential's vibrations, or by DFT's own where those were in doubt. It's used in every method. The model with no outer waters uses the form from which that cluster was begun, which needn't be its own lowest. Except under its clusters, a species is described below as it is with no outer waters.", "outer_waters": "The learned potential searched about 250 arrangements of the outer waters on that form, and B3LYP-D4 relaxed the whole of the likeliest cluster in which the solute keeps its protons and ligands. Its vibrations are from one-sided differences of DFT's forces, less the potential's estimate of their anharmonic error. A solute X has the chemical potential of X(H₂O)₁₂, less that of (H₂O)₁₂ at a twelfth of the liquid's concentration. One minimum so stands for the liquid's many arrangements. Bound waters may come off as it relaxes, which leaves more than 12 outer ones, and those further ones are subtracted at water's own chemical potential. The solute's conformation isn't searched again among the waters, so it may keep an inner hydrogen bond that they would really open. A free ligand, or an ion with only water's ligands, usually has the mean of two or three independent searches. Any CCSD(T) value with outer waters is ωB97M-V's, plus what CCSD(T) changes in the reaction without them, in which each proton is for this counted as H₃O⁺ less H₂O. There is none if a species has another form among the waters.", "free_energies": "All methods share the terms for nuclear motion: a rigid rotor with B3LYP-D4's unscaled harmonic vibrations, from differences of its forces, with Grimme's free-rotor entropy for modes under about 100 cm⁻¹. Small imaginary wavenumbers, which waters' nearly free turns often give, count as real. The terms include the spin's multiplicity and the symmetry number, which for a complex and its clusters is that of its donors on the nearest ideal polyhedron, halved if it's chiral and its ligand isn't. A linear complex has the whole molecule's, if that is larger. Other forms, conformers and orbital degeneracy aren't counted. Solutes are at 1 mol/L, and water is the pure liquid.", "stand_ins": "So it searched again, with a closed-shell element standing in for the centre, for the outer waters of [Hf(OH)₄(H₂O)₂], and for the outer waters of [Hf(C₇H₄O₃)(OH)₂(H₂O)₃]. DFT relaxed both results with the real element, and the second was taken if it was clearly lower or a new form.", "energies": "Final energies are single points by PySCF, in the def2-TZVPD basis with density fitting, in SMD's continuum of water at 25 °C, with SMD18's radii for Br and I and at least 2 Å for each metal. Elements past Kr have def2's scalar-relativistic core potentials, and there is no other relativity, no spin–orbit coupling and no counterpoise correction. The second continuum is C-PCM, with 1.2 times the van der Waals radii (1.32 Å for H, and at least 2.4 Å for metals) and no surface tensions. The values in a vacuum are on the same structures. There most ions with two or more negative charges don't bind their last electrons, which only the basis holds in.", "water": "With outer waters, a water molecule's chemical potential is the step from (H₂O)₁₂ to (H₂O)₁₃, by the means of about 16 searches of each. Without them, it's that of one molecule in the continuum, at 55.34 mol/L.", "properties": "Charges, spins and Wiberg's bond orders are of ωB97M-V's orbitals in SMD, in intrinsic atomic orbitals that are built on the free atoms' Hartree–Fock orbitals. The frontier levels are that calculation's too, where the lowest empty one is often a diffuse state, and the dipole is about the centre of mass.", "tests": "Of 464 species that were searched again with twice the starts, 13 came out over 14 kJ/mol lower with outer waters, which is 2.5 powers of ten in a constant, and 13 as much higher. The largest fall was 25 kJ/mol. Of 925 searches of outer waters on ions that had several, 1 ended over 25 kJ/mol above their middle one, or the lower of two. Such a stray is left out, but wouldn't be noticed in a complex with a ligand, which nearly always has only one. In 189 reactions with no outer waters, ωB97M-V/def2-QZVPPD was 2.9 kJ/mol from the main method on average (4.2% of their free energies' mean size). In 189 reactions with no outer waters, ωB97M-V by Psi4 was 0.9 kJ/mol from the main method on average (1.3% of their free energies' mean size).", "runs": "The runs below include those on rival forms, whose warnings needn't apply to the forms that are used."}, "results": [{"model": "with 12 outer waters", "equation": "[Hf(OH)₄(H₂O)₂] + C₇H₆O₃ ⇌ [Hf(C₇H₄O₃)(OH)₂(H₂O)₃] + H₂O", "known_error": "We found too few measured constants of this sort to check it. As a rough guide, this is the check of our binding constants. Against 553 binding constants that were measured, or follow from measured constants, ωB97M-V's values with 12 outer waters were 2.5 powers of ten off on average (50% of their mean size), with a mean error of +1.8.", "scatter": "Independent searches of one solute's outer waters scatter by about 6 kJ/mol, which here is a standard deviation of about 1.3 in the value.", "log₁₀ K of exchange": {"ωB97M-V": 6.7, "PBE0-D3(BJ)": 4.7, "r²SCAN-D4": 5.6}, "agreement": "The 3 methods agree in sign, and span 2.0, or 30% of ωB97M-V's value. They share the structures and the model of the water, whose errors aren't in that spread."}, {"model": "with no outer waters", "equation": "[Hf(OH)₄(H₂O)₂] + C₇H₆O₃ ⇌ [Hf(C₇H₄O₃)(OH)₂(H₂O)₃] + H₂O", "known_error": "We found too few measured constants of this sort to check it. As a rough guide, this is the check of our binding constants. Against 553 binding constants that were measured, or follow from measured constants, ωB97M-V's values with no outer waters were 9.3 powers of ten off on average (185% of their mean size), with a mean error of +9.3.", "log₁₀ K of exchange": {"ωB97M-V": 4.9, "PBE0-D3(BJ)": 3.9, "r²SCAN-D4": 4.3, "LC-ωPBE-D3(BJ)": 4.7}, "agreement": "The 4 methods agree in sign, and span 1.0, or 20% of ωB97M-V's value. They share the structures and the model of the water, whose errors aren't in that spread.", "in_another_continuum": {"ωB97M-V in C-PCM": 3.9}}], "free_energy's_parts_kJ_per_mol": {"ωB97M-V energy in a vacuum": -23.5, "ωB97M-V SMD solvation": -35.4, "B3LYP-D4 nuclear motion, with spin and symmetry": 30.7, "total with no outer waters": -28.2, "ωB97M-V change to the model with outer waters": -10.3, "total with 12 outer waters": -38.5}, "species": [{"species": "[Hf(OH)₄(H₂O)₂]", "spin": "singlet", "coordination_number": 6, "shape": "distorted octahedral", "opposite_each_other": ["H₂O and OH", "H₂O and OH", "OH and OH"], "bonds_to_the_centre": [{"donor": "OH", "B3LYP-D4_lengths_Å": [2.021, 2.024, 2.038, 2.04], "ωB97M-V_bond_orders": [0.82, 0.81, 0.76, 0.76]}, {"donor": "H₂O", "B3LYP-D4_lengths_Å": [2.356, 2.368], "ωB97M-V_bond_orders": [0.29, 0.28]}], "ωB97M-V_charges_e": {"Hf": 1.69, "H₂O, on average": 0.17, "OH, on average": -0.51}, "most_positive_proton": {"on": "O", "ωB97M-V_charge_e": 0.435, "B3LYP-D4_bond_length_Å": 0.971}, "ωB97M-V_levels_eV": {"highest filled": -10.552, "lowest empty": 0.599}, "ωB97M-V_dipole_D": 15.72, "ωB97M-V_SMD_solvation_energy_kJ_per_mol": -217.2, "B3LYP-D4_zero_point_energy_kJ_per_mol": 253.5, "symmetry_number": 2, "searched": {"relaxations by the learned potential": 264, "constitutions ranked by DFT": 9, "forms that DFT began to relax": 6}, "other_forms": [{"form": "[Hf(OH)₄(H₂O)]", "spin": "singlet", "shape": "trigonal bipyramidal", "donors": {"OH": 4, "H₂O": 1}, "free_energy_above_it_with_no_outer_waters_kJ_per_mol": {"ωB97M-V": 10.7, "PBE0-D3(BJ)": 4.7, "r²SCAN-D4": 11.2, "LC-ωPBE-D3(BJ)": 7.1}}], "its_clusters_with_outer_waters": [{"hydrogen_bonds_given_to_the_outer_waters": 7, "hydrogen_bonds_taken_from_them": 5, "ωB97M-V_charge_on_them_e": 0.03, "B3LYP-D4_bonds_to_the_centre_Å": {"OH": [1.998, 2.036, 2.067, 2.097], "H₂O": [2.283, 2.369]}, "ωB97M-V_chemical_potential_less_that_with_no_outer_waters_kJ_per_mol": -18.2}, {"hydrogen_bonds_given_to_the_outer_waters": 8, "hydrogen_bonds_taken_from_them": 5, "ωB97M-V_charge_on_them_e": 0.0, "B3LYP-D4_bonds_to_the_centre_Å": {"OH": [2.013, 2.021, 2.071, 2.114], "H₂O": [2.293, 2.334]}, "ωB97M-V_chemical_potential_less_that_with_no_outer_waters_kJ_per_mol": -17.4}, {"hydrogen_bonds_given_to_the_outer_waters": 6, "hydrogen_bonds_taken_from_them": 4, "ωB97M-V_charge_on_them_e": 0.13, "B3LYP-D4_bonds_to_the_centre_Å": {"OH": [2.0, 2.057, 2.061, 2.087], "H₂O": [2.28, 2.326]}, "ωB97M-V_chemical_potential_less_that_with_no_outer_waters_kJ_per_mol": -18.5}]}, {"species": "C₇H₆O₃", "spin": "singlet", "the_ligands'_movable_protons_are_on": {"phenolic O": 1, "carboxyl O": 1}, "most_positive_proton": {"on": "O", "ωB97M-V_charge_e": 0.435, "B3LYP-D4_bond_length_Å": 0.976}, "ωB97M-V_most_negative_donor's_charge_e": -0.59, "ωB97M-V_levels_eV": {"highest filled": -8.823, "lowest empty": 0.393}, "ωB97M-V_dipole_D": 3.48, "ωB97M-V_SMD_solvation_energy_kJ_per_mol": -26.5, "B3LYP-D4_zero_point_energy_kJ_per_mol": 313.2, "symmetry_number": 1, "searched": {"relaxations by the learned potential": 176, "constitutions ranked by DFT": 2, "forms that DFT began to relax": 3}, "its_clusters_with_outer_waters": [{"hydrogen_bonds_given_to_the_outer_waters": 1, "hydrogen_bonds_taken_from_them": 3, "ωB97M-V_charge_on_them_e": -0.01, "ωB97M-V_chemical_potential_less_that_with_no_outer_waters_kJ_per_mol": 15.4}, {"hydrogen_bonds_given_to_the_outer_waters": 1, "hydrogen_bonds_taken_from_them": 3, "ωB97M-V_charge_on_them_e": 0.0, "ωB97M-V_chemical_potential_less_that_with_no_outer_waters_kJ_per_mol": 11.0}, {"hydrogen_bonds_given_to_the_outer_waters": 1, "hydrogen_bonds_taken_from_them": 4, "ωB97M-V_charge_on_them_e": -0.02, "ωB97M-V_chemical_potential_less_that_with_no_outer_waters_kJ_per_mol": 16.0}]}, {"species": "[Hf(C₇H₄O₃)(OH)₂(H₂O)₃]", "spin": "singlet", "coordination_number": 7, "shape": "distorted capped trigonal prismatic", "opposite_each_other": ["H₂O and OH"], "bonds_to_the_centre": [{"donor": "phenolic O of C₇H₄O₃", "B3LYP-D4_lengths_Å": [2.085], "ωB97M-V_bond_orders": [0.59]}, {"donor": "carboxyl O of C₇H₄O₃", "B3LYP-D4_lengths_Å": [2.125], "ωB97M-V_bond_orders": [0.55]}, {"donor": "OH", "B3LYP-D4_lengths_Å": [2.016, 2.056], "ωB97M-V_bond_orders": [0.82, 0.73]}, {"donor": "H₂O", "B3LYP-D4_lengths_Å": [2.311, 2.361, 2.362], "ωB97M-V_bond_orders": [0.32, 0.29, 0.29]}], "ωB97M-V_charges_e": {"Hf": 1.72, "C₇H₄O₃": -1.24, "H₂O, on average": 0.18, "OH, on average": -0.5}, "most_positive_proton": {"on": "O", "ωB97M-V_charge_e": 0.439, "B3LYP-D4_bond_length_Å": 0.971}, "ωB97M-V_levels_eV": {"highest filled": -8.34, "lowest empty": 0.581}, "ωB97M-V_dipole_D": 23.08, "ωB97M-V_SMD_solvation_energy_kJ_per_mol": -248.3, "B3LYP-D4_zero_point_energy_kJ_per_mol": 512.8, "symmetry_number": 1, "searched": {"relaxations by the learned potential": 220, "constitutions ranked by DFT": 32, "forms that DFT began to relax": 9}, "other_forms": [{"form": "[Hf(C₇H₄O₃)(OH)₂(H₂O)₂]", "spin": "singlet", "shape": "octahedral", "donors": {"phenolic O of C₇H₄O₃": 1, "carboxyl O of C₇H₄O₃": 1, "H₂O": 2, "OH": 2}, "free_energy_above_it_with_no_outer_waters_kJ_per_mol": {"ωB97M-V": -14.4, "PBE0-D3(BJ)": -19.8, "r²SCAN-D4": -12.4, "LC-ωPBE-D3(BJ)": -20.3}}, {"form": "[Hf(C₇H₅O₃)(OH)₃(H₂O)]", "spin": "singlet", "shape": "octahedral", "donors": {"carboxyl O of C₇H₅O₃": 2, "OH": 3, "H₂O": 1}, "the_ligands'_movable_protons_are_on": {"phenolic O": 1}, "free_energy_above_it_with_no_outer_waters_kJ_per_mol": {"ωB97M-V": 0.1, "PBE0-D3(BJ)": -6.8, "r²SCAN-D4": -1.3, "LC-ωPBE-D3(BJ)": -4.6}}], "B3LYP-D4_harmonic_wavenumbers_cm⁻¹": "33 41 66 85 113 116 126 141 150 154 162 184 191 202 207 211 214 228 238 271 276 286 298 303 311 346 404 420 425 431 449 461 502 542 548 552 555 583 592 615 632 677 721 783 824 854 896 900 994 1022 1053 1112 1147 1168 1254 1283 1368 1371 1486 1496 1560 1563 1564 1590 1609 1653 3176 3190 3196 3207 3737 3740 3745 3817 3819 3823 3832 3833", "B3LYP-D4_atoms_Å": "Hf 0.000 0.000 0.000; O 1.669 -1.068 -0.651; C 2.336 -2.142 -0.250; C 3.652 -2.337 -0.730; C 4.394 -3.451 -0.354; C 3.847 -4.414 0.510; C 2.551 -4.238 0.982; C 1.779 -3.115 0.624; C 0.396 -2.990 1.162; O -0.244 -1.876 0.969; O -0.132 -3.928 1.788; H 4.069 -1.586 -1.404; H 5.411 -3.575 -0.738; H 4.429 -5.289 0.806; H 2.108 -4.976 1.653; O 0.818 1.015 -1.970; O -0.833 0.603 1.781; O 1.755 1.253 0.831; O -0.880 2.170 -0.303; O -1.543 -0.565 -1.168; H -0.295 2.873 -0.631; H -1.940 0.024 -1.824; H -0.916 -0.082 2.458; H 1.554 2.096 1.271; H 1.434 0.394 -2.395; H 0.172 1.266 -2.649; H -1.226 2.483 0.550; H 2.515 1.422 0.251", "forms_compared_with_outer_waters": {"about": "Each is from its own search, and as DFT left it. Their free energies are by ωB97M-V and the learned potential's vibrations, and are unsure by about 10 kJ/mol. ", "forms": [{"form": "[Hf(C₇H₄O₃)(OH)₂(H₂O)₃]", "spin": "singlet", "shape": "capped trigonal prismatic", "donors": {"phenolic O of C₇H₄O₃": 1, "carboxyl O of C₇H₄O₃": 1, "H₂O": 3, "OH": 2}, "free_energy_kJ_per_mol": 0}, {"form": "[Hf(C₇H₄O₃)(OH)₂(H₂O)₂]", "spin": "singlet", "shape": "octahedral", "donors": {"phenolic O of C₇H₄O₃": 1, "carboxyl O of C₇H₄O₃": 1, "H₂O": 2, "OH": 2}, "free_energy_kJ_per_mol": 1}]}, "its_clusters_with_outer_waters": [{"hydrogen_bonds_given_to_the_outer_waters": 8, "hydrogen_bonds_taken_from_them": 6, "ωB97M-V_charge_on_them_e": 0.12, "B3LYP-D4_bonds_to_the_centre_Å": {"phenolic O of C₇H₄O₃": [2.091], "carboxyl O of C₇H₄O₃": [2.169], "OH": [2.059, 2.072], "H₂O": [2.275, 2.308, 2.356]}, "ωB97M-V_chemical_potential_less_that_with_no_outer_waters_kJ_per_mol": -23.2}], "the_first_cluster's_B3LYP-D4_atoms_Å": "Hf 0.000 0.000 0.000; O 1.805 -1.038 -0.185; C 2.081 -2.276 -0.569; C 3.263 -2.518 -1.307; C 3.578 -3.798 -1.752; C 2.733 -4.883 -1.463; C 1.582 -4.662 -0.715; C 1.234 -3.375 -0.263; C 0.007 -3.197 0.558; O -0.433 -1.988 0.751; O -0.577 -4.176 1.056; H 3.914 -1.669 -1.529; H 4.491 -3.956 -2.333; H 2.979 -5.887 -1.817; H 0.919 -5.494 -0.470; O 0.788 0.484 -2.115; O -0.776 0.523 1.834; O 1.605 1.441 0.725; O -0.830 2.137 -0.544; O -1.713 -0.507 -1.050; H -0.184 2.753 -0.992; H -2.110 0.160 -1.638; H -1.437 -0.096 2.200; H 1.370 2.329 1.110; H 0.926 -0.349 -2.647; H 0.323 1.110 -2.732; H -1.167 2.616 0.251; H 2.288 1.625 0.036; O -1.523 3.021 1.939; H -2.405 3.193 2.298; H -1.330 2.040 2.060; O 1.059 3.858 1.794; H 0.088 3.760 1.927; H 1.152 4.535 1.106; O 0.235 0.015 -5.692; H 0.589 -0.648 -5.055; H 0.947 0.156 -6.334; O -1.365 -2.593 -2.746; H -1.843 -3.334 -2.316; H -1.490 -1.834 -2.119; O -3.765 -1.901 -0.037; H -3.024 -1.344 -0.413; H -4.583 -1.504 -0.370; O -3.041 -4.295 -1.250; H -3.782 -4.618 -1.784; H -3.387 -3.488 -0.798; O 0.828 3.725 -1.960; H 1.716 3.339 -1.823; H 0.529 3.331 -2.806; O 3.029 1.961 -1.530; H 2.419 1.297 -1.924; H 3.925 1.715 -1.805; O -0.327 2.097 -3.983; H -0.169 1.424 -4.690; H -1.271 2.024 -3.724; O -2.561 -1.721 2.512; H -3.224 -1.708 1.790; H -1.760 -2.010 2.021; O 0.987 -1.720 -3.646; H 0.197 -2.228 -3.321; H 1.766 -2.255 -3.429; O -2.675 1.806 -2.565; H -2.170 2.129 -1.785; H -3.538 2.245 -2.530"}], "run_times": ["a search by a learned potential (OrbMol-v2, with a cheap continuum), with single points by B3LYP-D4 in C-PCM water in PySCF, 3 runs (3 to 18 atoms): 18 to 310 s each on 8 vCPUs (AMD EPYC).", "relaxation of the likeliest forms by B3LYP-D4 in C-PCM water, in PySCF, 3 runs (16 to 25 atoms): 195 to 314 s each on 8 vCPUs (AMD EPYC).", "a search by a learned potential (OrbMol-v2, with a cheap continuum), with single points and forces by B3LYP-D4 in C-PCM water in PySCF (21 atoms): 214 s on 8 vCPUs (AMD EPYC).", "relaxation of the likeliest forms by B3LYP-D4 in C-PCM water, in PySCF (3 atoms): 17 s on 4 vCPUs (AMD EPYC).", "vibrations by B3LYP-D4 in C-PCM water, in PySCF, 2 runs (3 to 12 atoms): 5 to 464 s each on 4 vCPUs (AMD EPYC).", "def2-TZVPD single points in PySCF, in four functionals in SMD water, and in ωB97M-V also in C-PCM and a vacuum, 6 runs (3 to 16 atoms): 11 to 368 s each on 4 vCPUs (AMD EPYC).", "vibrations by B3LYP-D4 in C-PCM water, in PySCF, 6 runs (15 to 28 atoms): 162 to 1,271 s each on 16 vCPUs (AMD EPYC, Intel Xeon).", "a search for forms with more bound waters by a learned potential (OrbMol-v2, with a cheap continuum), with single points by B3LYP-D4 in C-PCM water in PySCF, 2 runs (21 to 31 atoms): 96 to 101 s each on 8 vCPUs (AMD EPYC, Intel Xeon).", "a search of outer waters by a learned potential (OrbMol-v2, with a cheap continuum), 8 runs (51 to 64 atoms): 559 to 1,346 s each on 32 vCPUs (AMD EPYC, Intel Xeon).", "relaxation with outer waters by B3LYP-D4 in C-PCM water, in PySCF, 9 runs (51 to 52 atoms): 455 to 1,216 s each on 16 vCPUs (AMD EPYC, Intel Xeon).", "a search of outer waters by a learned potential (OrbMol-v2, with a cheap continuum), with a closed-shell stand-in for the centre, 5 runs (51 to 64 atoms): 645 to 1,675 s each on 32 vCPUs (AMD EPYC, Intel Xeon).", "vibrations with outer waters by B3LYP-D4 in C-PCM water, in PySCF, 16 runs (51 to 64 atoms): 1,506 to 3,077 s each on 32 vCPUs (AMD EPYC, Intel Xeon).", "def2-TZVPD single points in PySCF, in three functionals in SMD water, 6 runs (51 to 52 atoms): 943 to 1,363 s each on 16 vCPUs (AMD EPYC, Intel Xeon).", "a search by a learned potential (OrbMol-v2, with a cheap continuum), with single points and forces by B3LYP-D4 in C-PCM water in PySCF (34 atoms): 940 s on 16 vCPUs (Intel Xeon).", "relaxation of the likeliest forms by B3LYP-D4 in C-PCM water, in PySCF (31 atoms): 989 s on 16 vCPUs (AMD EPYC).", "def2-TZVPD single points in PySCF, in four functionals in SMD water, and in ωB97M-V also in C-PCM and a vacuum, 5 runs (25 to 28 atoms): 688 to 1,074 s each on 8 vCPUs (AMD EPYC).", "relaxation with outer waters by B3LYP-D4 in C-PCM water, in PySCF, 4 runs (61 to 64 atoms): 764 to 1,265 s each on 32 vCPUs (AMD EPYC, Intel Xeon).", "def2-TZVPD single points in PySCF, in three functionals in SMD water, 2 runs (61 to 64 atoms): 1,511 to 1,687 s each on 32 vCPUs (AMD EPYC)."]}